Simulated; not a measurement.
{"formula": "Rh4IrPt3", "space_group": "C2/m", "property": "relaxed structure and formation energy", "method": {"name": "r²SCAN", "program": "dft", "known_error": "On alloys and other crystals with few anions or none in our tests, it missed measured formation enthalpies by 0.05 eV per atom and volumes by 1.5% on average. Its competing phases and elements may have used any of our builds. Put on one zero, their energies agreed within 0.13 meV per atom in nine of ten, but about one magnetic run in fifty ended in another state."}, "notes": ["A learned potential took the relaxation's first steps, and DFT finished it. No distortion of lower symmetry was looked for, except any that an order of spins or orbitals brings, so the crystal may be unstable against one.", "The values with spin–orbit coupling rest on a further run, with no atom moved. All the others leave it out.", "The hull is built from a list of measured and predicted phases of these elements, in the same method. Most of those were relaxed by a learned potential and then loosely by DFT, which in a few left the potential's cell as it was.", "In our tests the cohesive energies of 22 transition metals missed by 0.4 eV per atom on average, and a compound carries its elements' errors in proportion.", "The states at the Fermi level are averaged over about 0.1 eV.", "A label such as Rh1 counts that element's sites, in the structure's order.", "The formation energy is relative to fcc Rh, fcc Ir and fcc Pt.", "Our list of phases has no other structure of this formula, so none was compared."], "structure": {"cell": {"a": 8.628, "b": 3.852, "c": 7.725, "beta": 116.6}, "sites": [["Rh", "4i", 0.2501, 0, 0.3728], ["Rh", "4i", 0.25, 0, 0.8772], ["Ir", "2a", 0, 0, 0], ["Pt", "2c", 0, 0, 0.5], ["Pt", "4i", 0.4984, 0, 0.7544]], "relaxed_in": "r²SCAN", "before_relaxation": {"source": "a calculated one from the Alexandria database", "space_group": "C2/m", "cell": {"a": 8.701, "b": 3.886, "c": 7.799, "beta": 116.54}, "sites": [["Rh", "4i", 0.25, 0, 0.3729], ["Rh", "4i", 0.2499, 0, 0.8771], ["Ir", "2a", 0, 0, 0], ["Pt", "2c", 0, 0, 0.5], ["Pt", "4i", 0.4985, 0, 0.7545]]}}, "values": {"formation_energy_eV_per_atom": -0.022, "energy_above_hull_meV_per_atom": 18, "cohesive_energy_eV_per_atom": 5.76, "band_gap_eV": 0.0, "states_at_fermi_level_per_eV_per_atom": 1.37, "unenhanced_sommerfeld_coefficient_mJ_per_K2_per_mol_of_atoms": 3.22, "density_g_per_cm3": 17.2, "volume_Å3_per_atom": 14.35, "magnetic_order": "none", "formation_energy_with_spin_orbit_eV_per_atom": -0.031, "band_gap_with_spin_orbit_eV": 0.0, "states_at_fermi_level_with_spin_orbit_per_eV_per_atom": 1.32, "dimensions_of_bonding": 3, "is_polar": false, "nearest_neighbours_Å": {"Ir–Pt": 2.7, "Rh–Pt": 2.7, "Rh–Ir": 2.72}, "neighbours": {"Rh1": "1 Ir at 2.72 Å, 7 Pt at 2.72 to 2.76 Å and 4 Rh (2 at 2.73 and 2 at 2.75 Å) [cuboctahedron]", "Rh2": "5 Pt (2 at 2.70, 2 at 2.73 and 1 at 2.74 Å), 4 Rh (2 at 2.70 and 2 at 2.73 Å) and 3 Ir (1 at 2.72 and 2 at 2.73 Å) [cuboctahedron]", "Ir": "4 Pt at 2.70 Å and 8 Rh (4 at 2.72 and 4 at 2.73 Å) [cuboctahedron]", "Pt1": "8 Rh (4 at 2.72 and 4 at 2.74 Å) and 4 Pt at 2.76 Å [cuboctahedron]", "Pt2": "8 Rh at 2.70 to 2.76 Å, 2 Ir at 2.70 Å and 2 Pt at 2.76 Å [cuboctahedron]"}, "shortest_distances_of_other_pairs_Å": {"Ir–Ir": 3.85}, "lowest_mixture_of_other_formulas": [{"formula": "RhPt", "space_group": "I4_1/amd", "share_of_atoms": 0.5, "formation_energy_eV_per_atom": -0.029, "structure_is_from": "Alexandria"}, {"formula": "Rh2IrPt", "space_group": "P4/mmm", "share_of_atoms": 0.5, "formation_energy_eV_per_atom": -0.05, "structure_is_from": "our own calculations"}], "energy_above_that_mixture_meV_per_atom": 18}, "notes_on_the_results": {"notes": ["No lower state came from starting with parallel or opposed spins."]}, "run_times": {"relaxation_and_ground_state": ["The learned potential PET-MAD, first guess at the structure, which DFT may not use (8 atoms): 11 s on 4 vCPUs (Intel Xeon).", "r²SCAN single point, 18 runs (8 atoms): from 12 s (288 k-points, light settings) to 46 s (288 k-points, spin-polarised, light settings) on 4 vCPUs (AMD EPYC), summing to 7.9 min.", "r²SCAN single point, 3 runs: from 11 s (8 atoms, 810 k-points) to 18 s (16 atoms, 160 k-points, spin-polarised, light settings) on 16 vCPUs (AMD EPYC), summing to 46 s.", "r²SCAN relaxation, 2 runs (8 atoms): 12 s (375 k-points, 4 steps) and 15 s (810 k-points, 3 steps) on 16 vCPUs (AMD EPYC).", "r²SCAN single point with band energies (8 atoms, 400 k-points, bands at 546 k-points): 12 s on 16 vCPUs (AMD EPYC).", "r²SCAN single point with density of states (8 atoms, 192 k-points, 1,536-point k-mesh for the density of states): 15 s on 16 vCPUs (AMD EPYC).", "r²SCAN+SOC single point with density of states (8 atoms, 192 k-points, 1,536-point k-mesh for the density of states): 46 s on 16 vCPUs (AMD EPYC).", "Together these used 71 vCPU-minutes."]}}